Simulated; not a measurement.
{"formula": "Ca3Au8Sn", "space_group": "R3m", "property": "band gap", "method": {"name": "HSE06, without phonons or spin–orbit coupling", "program": "dft", "known_error": "In our tests HSE06 closed several narrow gaps, of up to 0.3 eV, and an optical one of 0.75 eV. A zero can also be false where the real crystal has a lower symmetry."}, "structure": {"cell": {"a": 5.593, "c": 27.901}, "sites": [["Ca", "3a", 0, 0, 0], ["Ca", "3a", 0, 0, 0.129], ["Ca", "3a", 0, 0, 0.5147], ["Au", "3a", 0, 0, 0.3188], ["Au", "3a", 0, 0, 0.8186], ["Au", "9b", 0.1652, 0.8348, 0.404], ["Au", "9b", 0.1683, 0.8317, 0.9001], ["Sn", "3a", 0, 0, 0.6366]], "relaxed_in": "r²SCAN", "starting_structure": "a calculated one from the Alexandria database"}, "values": {"band_gap_eV": 0.0, "band_gap_with_spin_orbit_eV": null}, "ground_state": {"method": "r²SCAN", "program": "dft", "energy_above_hull_meV_per_atom": 85, "band_gap_eV": 0.0, "band_gap_with_spin_orbit_eV": 0.0, "magnetic_order": "none"}, "notes_on_the_results": {"notes": ["HSE06 with spin–orbit coupling wasn't run, since so plain a metal would have no gap with it either."]}, "run_times": {"this_property": ["HSE06 single point with band energies (12 atoms, 64 k-points, bands at 10 k-points): 1.9 min on 16 vCPUs (Intel Xeon)."]}}